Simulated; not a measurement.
{"formula": "CuGa5O8", "space_group": "F-43m", "property": "plasma frequency and Fermi velocity", "method": {"name": "r²SCAN", "program": "The DFT code and BoltzTraP2 26.3.1", "known_error": "In our tests on 28 metals, its plasma frequencies missed the measured ones by 13% in the median and were mostly too high, most of all in the magnets Fe and FeSn, at 1.7 and 2.6 times the measured."}, "notes": ["BoltzTraP2 interpolated the bands from 816 irreducible k-points. The sums over the Fermi surface are at 300 K, without spin–orbit coupling. The plasma frequency is Drude's, unscreened. All electrons are taken to have one mean free path λ, which isn't calculated. Correlations that make electrons heavier are left out.", "The remaining notes are on the crystal's structure and ground state.", "r²SCAN binds monovalent Cu in oxides too weakly against divalent Cu and the metal, by about 0.1 eV for each Cu atom in our test against measurement. So it makes Cu₂O unstable against CuO and Cu, though the real one is stable.", "r²SCAN puts Cu's and Ag's filled d levels too high, so such a compound's gap is typically 0.8 to 1.5 eV too narrow, and can close."], "caution": "Some of these results are doubtful; see the notes after them.", "values": {"plasma_frequency_eV": 1.29, "rms_fermi_velocity_1e5_m_per_s": 1.7, "resistivity_times_mean_free_path_1e-16_ohm_m2": 118}, "structure": {"cell": {"a": 8.326}, "sites": [["Cu", "4a", 0, 0, 0], ["Ga", "4c", 0.25, 0.25, 0.25], ["Ga", "16e", 0.6284, 0.6284, 0.6284], ["O", "16e", 0.3833, 0.3833, 0.3833], ["O", "16e", 0.862, 0.862, 0.862]], "relaxed_in": "r²SCAN", "starting_structure": "a calculated one from the Alexandria database"}, "ground_state": {"method": "r²SCAN", "program": "dft", "energy_above_hull_meV_per_atom": 82, "magnetic_order": "none"}, "notes_on_the_results": {"notes": ["In this method it has few carriers, whose number rests on a slight overlap of the bands, so these figures are only rough."]}, "run_times": {"this_property": ["r²SCAN single point with band energies, 2 runs (14 atoms, 7×7×7 k-mesh): 11 s (bands at 29 k-points) and 20 s (bands at 56 k-points) on 4 vCPUs (AMD EPYC).", "r²SCAN single point with band energies, 7 runs (14 atoms, 7×7×7 k-mesh): from 12 s (bands at 145 k-points) to 23 s (bands at 816 k-points) on 16 vCPUs, summing to 1.9 min.", "BoltzTraP2, band interpolation and Boltzmann transport, 5 runs (14 atoms, 4 bands): from 7 s (29 irreducible k-points) to 21 s (816 irreducible k-points) on 4 vCPUs (AMD EPYC), summing to 53 s.", "Together these used 36 vCPU-minutes."]}}